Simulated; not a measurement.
{"formula": "Sc3Ni4Si4", "space_group": "Immm", "property": "electric field gradients and quadrupole couplings", "method": {"name": "r²SCAN", "program": "our DFT code", "known_error": "In our tests on 74 crystals, none a known magnet or with a U, 83 quadrupole couplings lay typically 10% from the measured ones, but small ones can be far off, and in four salts with nearly degenerate d orbitals Fe's Mössbauer splittings were mostly 1.6 to 3 times too large."}, "notes": ["The gradients are for atoms at rest. Vzz is the tensor's principal value of largest size. A coupling is the size of eQVzz/h, for the isotope's tabulated quadrupole moment Q (Stone, IAEA, INDC(NDS)-0833, 2021). A site's number counts its element's sites in the structure's order.", "The gradients are those of the magnetic state, whose order, uneven filling of the orbitals or slight distortion can give a site a gradient or an asymmetry that the structure's symmetry forbids. Where it makes a site's atoms differ, the largest is given. An NQR line leaves out the hyperfine field of that order, which would split it.", "The remaining notes are on the crystal's structure and ground state.", "A crystal with this formula and space group has been made, but this one began from another, predicted structure, and needn't have the same arrangement of atoms."], "caution": "Some of these results are doubtful; see the notes after them.", "structure": {"cell": {"a": 3.436, "b": 3.916, "c": 23.673}, "sites": [["Sc", "2a", 0, 0, 0], ["Sc", "4j", 0.5, 0, 0.3539], ["Ni", "4i", 0, 0, 0.2535], ["Ni", "4j", 0.5, 0, 0.0958], ["Si", "4i", 0, 0, 0.4496], ["Si", "4j", 0.5, 0, 0.1912]], "relaxed_in": "r²SCAN", "starting_structure": "a calculated one from the Alexandria database"}, "values": {"sites": {"Sc1": {"Vzz_1e21_V_per_m2": 1.05, "asymmetry": 0.11, "Vzz_axis": "along b", "isotope": "45Sc", "quadrupole_coupling_size_MHz": 5.6, "highest_NQR_line_MHz": 1.2}, "Sc2": {"Vzz_1e21_V_per_m2": -1.16, "asymmetry": 0.59, "Vzz_axis": "along a", "isotope": "45Sc", "quadrupole_coupling_size_MHz": 6.18, "highest_NQR_line_MHz": 1.28}, "Ni1": {"Vzz_1e21_V_per_m2": -1.66, "asymmetry": 0.94, "isotope": "61Ni", "quadrupole_coupling_size_MHz": 6.51, "highest_NQR_line_MHz": 3.7}, "Ni2": {"Vzz_1e21_V_per_m2": 5.21, "asymmetry": 0.11, "isotope": "61Ni", "quadrupole_coupling_size_MHz": 20.4, "highest_NQR_line_MHz": 10.2}, "Si1": {"Vzz_1e21_V_per_m2": -4.82, "asymmetry": 0.7}, "Si2": {"Vzz_1e21_V_per_m2": -2.58, "asymmetry": 0.79}}}, "ground_state": {"method": "r²SCAN", "program": "our DFT code", "energy_above_hull_meV_per_atom": 63, "magnetic_order": "ferromagnetic", "kind_of_order_is_decided_in_this_method": false}, "notes_on_the_results": {"notes": ["The gradient at Ni1 and Ni2 is less sure than the known error says. In our repeats of gradients over 0.3 × 10²¹ V/m² that passed our other checks, our DFT code's and VASP's sizes differed by over a quarter at 17 of 48 sites of Ni and 12 of 44 of Ir, against 4% of all others.", "At Ni1, Ni2, Si1 and Si2, a coarser mesh of k-points may change the gradient by up to a quarter, or by 0.04 × 10²¹ V/m² where it is small.", "Where the asymmetry is near 1, Vzz's sign and axis say little.", "The remaining notes are on the crystal's structure and ground state.", "The crystal lies 63 meV per atom above another structure of this formula, one from the Materials Project in space group Immm too but with its atoms arranged differently.", "The magnetic order is undecided, since the lowest states are too close to rank with confidence. DFT often gives a metal weak moments that the real one lacks, so this one's may not be real."]}, "run_times": {"this_property": ["Our DFT code, r²SCAN single point with electric field gradients, 2 runs (11 atoms, spin-polarised): 41 s (675 k-points) and 50 s (1,152 k-points) on 16 vCPUs (AMD EPYC)."]}}